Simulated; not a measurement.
{"property": "adsorption energy", "adsorbate": "H2S", "adsorbate_name": "hydrogen sulfide", "adsorbate_formula": "H2S", "surface": "bare Ru(10-10)", "series": ["Adsorption of the hydrides of Si, P, S and Cl on bare Ru(10-10), changing the element"], "definition": "The energy of the slab with one adsorbate, less those of the relaxed clean slab and the free adsorbate, so that a negative one means binding. It has no zero-point, thermal or spin–orbit term.", "method": "Plane-wave PAW DFT, with a dipole correction and Gaussian smearing of 0.2 eV, extrapolated to none. r²SCAN+rVV10 relaxed the slabs at a cutoff of 570 eV with a Γ-centred 3×3 mesh. rev-vdW-DF2, vdW-DF2 and RPBE each relaxed the lowest structure and its references again, with no search of its own (so a looser form may be lower in it) and with the slab scaled to its own lattice, at 510 eV (570 for vdW-DF2). The free adsorbate is in a box, at Γ with 0.01 eV of smearing. The DFT code's cutoffs are the middle of a smooth edge, and its single points have its search for lower electronic states. The slab's runs have no spin, though r²SCAN+rVV10 would lower the clean one's free energy at this smearing by 0.22 eV by making it magnetic, which is probably an artefact.", "slab": "The slab was cut from the bulk crystal, with 8 atomic layers. The lowest 4 are held at the bulk's places. Its cell has 64 Ru, and one adsorbate on one side, which is 1.09 per nm².", "search": "The learned potential PET-MAD with D3 and another learned potential proposed poses from 208 starts and 24 further moves. DFT took a few steps in 12 trials, and went on to relax 4. The search was for the whole molecule, and didn't look for its reactions, whose products may lie much lower. Starts were put in contact, so a barrier may lie between the gas and a structure here.", "known_errors": "Against 16 measured energies of NH₃ and small organic molecules on Cu, Ag, Au and Pt, r²SCAN+rVV10 failed our check. It missed them by 0.22 eV on average (31% of their mean), always binding too strongly, and changes between like cases by 0.22 eV (42%). The other methods' errors in the energies were 11% in rev-vdW-DF2, 34% in vdW-DF2 and 55% in RPBE (4 cases). Against the RPA on its own structures, on Cu, Ru, Mo and TiN, r²SCAN+rVV10 bound molecules more strongly by 0.42 eV on average (44%, in 38 cases), and atoms and radicals by 0.45 eV (12%, in 17). rev-vdW-DF2 did so by 21% and 13%. In 70 random cases, two searches that were at least as thorough as this one differed by over 0.05 eV in five (by up to 1.2 eV, or about 50%), and in a sixth only one of them found a minimum with the molecule whole. So a lower structure is missed in a few per cent or more. In 25 cases, 1.3 to 2 times the area moved the energy by 0.02 eV on average (1%), and 0.19 at most. On ten metallic faces two more held layers moved CO's and O's energies by 0.06 eV on average (2%), and by 0.13 at most.", "adsorption_energy_eV": {"r²SCAN+rVV10": -1.63, "rev-vdW-DF2": -1.45, "vdW-DF2": -0.78, "RPBE": -0.85}, "agreement": "The 4 functionals agree on the sign. They span 0.85 eV, or 52% of r²SCAN+rVV10's value.", "lower_product_from_another_start": {"about": "So in r²SCAN+rVV10 the whole adsorbate is at best metastable. The barrier to this wasn't calculated and may be high, and other products may lie lower.", "binding": "It is split into S (bonded to the surface's Ru) and 2 × H (bonded to the surface's Ru). Within the adsorbate 2 S–H bonds opened.", "energy_from_the_same_zero_eV": {"r²SCAN+rVV10": -4.25, "rev-vdW-DF2": -3.95, "vdW-DF2": -2.76, "RPBE": -3.15}}, "log10_of_the_desorption_rate_per_s": {"about": "Only an estimate, which takes the binding energy for the barrier. Its prefactor of 1e15 per second is assumed, and could be off by two or three powers of ten. Each 0.1 eV of error in the energy is about another, and r²SCAN+rVV10 mostly binds too strongly, so the true rate is probably higher, and may lie outside the range. A reaction may come first.", "150 °C": {"r²SCAN+rVV10": -4, "range_over_the_functionals": [-4, 6]}, "300 °C": {"r²SCAN+rVV10": 1, "range_over_the_functionals": [1, 8]}}, "in_r²SCAN+rVV10": {"geometry": {"about": "A bond here is a distance within 0.4 Å of the sum of two covalent radii, or 0.3 Å with H.", "binding": "Its S is bonded to 2 Ru of the surface.", "bonds_to_the_surface": {"adsorbate S (which had bonds to 2 H) to surface Ru": {"ang": [2.32, 2.32], "bond_index_ICOBI": [0.4, 0.4]}}, "height_of_its_lowest_S_over_the_outermost_Ru_ang": 1.91, "its_most_changed_bonds_free_and_adsorbed_ang": {"S–H": [[1.341, 1.36], [1.341, 1.36]]}, "angles_free_and_adsorbed_deg": {"at its bonded S": [[91.9], [94.5]]}, "largest_move_in_the_slab_but_for_H_ang": {"Ru": 0.03}, "shortest_distance_to_its_periodic_images_ang": 8.45}, "parts_of_the_energy_eV": {"straining_the_slab": 0.04, "straining_the_adsorbate": 0.02, "joining_the_two_in_those_shapes": -1.69}, "rVV10's_term_within_the_whole_eV": -0.25, "bader_charges_e": {"net_on_the_adsorbate's_atoms": -0.02, "at_its_closest_bonds_before_and_after": {"adsorbate S (which had bonds to 2 H)": [0.06, -0.04], "surface Ru": [-0.06, 0.02]}}, "dipole_of_the_free_adsorbate_debye": 1.01, "work_function_clean_and_covered_eV": [4.83, 4.08], "d_band_centre_of_the_clean_site_from_the_fermi_level_eV": {"Ru": -1.62}, "vibrations": {"about": "Harmonic and unscaled. The slab is fixed but for atoms bonded to the adsorbate (unless 6.5 or more times as heavy as their partner), so some modes are partly the slab's. The zero-point change is with all of it fixed. The adsorbed list has only modes with over 12% of their kinetic energy on the adsorbate. Modes against the surface are rough, and those under 100 cm⁻¹ aren't listed.", "free_per_cm": [2717, 2702, 1202], "adsorbed_per_cm": [2485, 2471, 1204, 544, 453, 430, 301, 233, 157, 126], "change_of_zero_point_energy_on_adsorption_eV": 0.09}, "other_relaxed_structures": [{"binding": "Its S is bonded to 1 Ru of the surface.", "closest_bonds": ["adsorbate S (which had bonds to 2 H) to surface Ru, 2.34 Å"], "energy_from_the_same_zero_eV": -1.31}], "structure": {"about": "In Å, from the slab's nearest atom, with z along the outward normal.", "cell_ang": [[10.788, 0.0, 0.0], [-5.394, 8.504, 0.0], [0.0, 0.0, 25.0]], "adsorbate": ["S 1.34 0.00 1.89", "H 1.34 -1.00 2.82", "H 1.34 1.00 2.82"], "nearest_atoms_of_the_slab": ["Ru 0.00 0.00 0.00", "Ru 2.67 0.00 0.00", "Ru 1.34 2.16 -0.71", "Ru 1.34 -2.16 -0.71", "Ru 1.34 0.00 -2.23", "Ru -1.36 2.13 -0.70", "Ru -1.36 -2.13 -0.70", "Ru 4.04 2.13 -0.70", "Ru 4.04 -2.13 -0.70", "Ru -2.73 0.00 -0.02"]}}, "as_the_other_functionals_relaxed_it": {"rev-vdW-DF2": {"lattice_longer_by_percent": 0.5, "bond_from_its_S_to_Ru_ang": 2.33}, "vdW-DF2": {"lattice_longer_by_percent": 3.6, "bond_from_its_S_to_Ru_ang": 2.46}, "RPBE": {"lattice_longer_by_percent": 1.4, "bond_from_its_S_to_Ru_ang": 2.35}}, "orbital_levels_from_the_vacuum_eV": {"about": "An empty level within 1.2 eV of the vacuum is left out.", "r²SCAN+rVV10": {"free_adsorbate": {"highest_filled": -6.54}}}, "runs_below": "They are those on the slab with its adsorbate, and any that ran out of memory. The references' had like inputs, and are left out with their warnings. The first steps were stopped after six on purpose, which the DFT code can call a failure.", "run_times": ["relaxations with a learned potential, and not DFT (67 atoms): 9 s on one shared H100.", "search for poses with the learned potential PET-MAD-S 1.6.0 and D3 (67 atoms): 1,270 s on 16 vCPUs (AMD EPYC).", "r²SCAN+rVV10 first steps from several poses in the DFT code, 4 runs (67 atoms): 679 to 1,604 s each on 8 vCPUs (AMD EPYC).", "r²SCAN+rVV10 relaxation, 2 runs (67 atoms): 284 to 854 s each on 8 vCPUs (AMD EPYC).", "r²SCAN+rVV10 forces at displaced structures, for vibrations, in the DFT code (67 atoms): 3,539 s on 8 vCPUs (AMD EPYC).", "r²SCAN+rVV10 single point, 3 runs (67 atoms): 467 to 853 s each on 8 vCPUs (AMD EPYC, Intel Xeon).", "rev-vdW-DF2 relaxation, 2 runs (67 atoms): 192 to 301 s each on 8 vCPUs (AMD EPYC, Intel Xeon).", "rev-vdW-DF2 single point, 2 runs (67 atoms): 100 to 109 s each on 8 vCPUs (AMD EPYC).", "vdW-DF2 relaxation, 2 runs (67 atoms): 302 to 592 s each on 8 vCPUs (AMD EPYC, Intel Xeon).", "vdW-DF2 single point, 2 runs (67 atoms): 93 to 108 s each on 8 vCPUs (AMD EPYC, Intel Xeon).", "RPBE relaxation, 2 runs (67 atoms): 187 to 197 s each on 8 vCPUs (Intel Xeon).", "RPBE single point, 2 runs (67 atoms): 82 to 97 s each on 8 vCPUs (AMD EPYC)."]}